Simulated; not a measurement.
{"material": "amorphous Sn₈₀Hf₁₅In₅ oxide", "family": "amorphous oxide semiconductors", "design": {"base": "Sn", "second": "Hf", "second_percent": 15, "third": "In", "third_percent": 5, "fourth": null, "fourth_percent": 0}, "nominal_atomic_percent": {"Hf": 5.04, "In": 1.68, "O": 66.39, "Sn": 26.89}, "method": "One cell of this glass, which learned potentials quenched from the melt and DFT then relaxed. One cell's values scatter about the glass's. Springs kept the hot anions from pairing. So fast a quench leaves more disorder than a real glass has, and the composition may really crystallise or unmix. VASP then calculated the cells in r²SCAN+rVV10 at one k-point, without spin. A cell counts as relaxed if no force is over 0.15 eV/Å. A learned potential proposes how the ions follow a strain or a field, and directions in which it slides are pinned. That can leave one cell's modulus a fifth too high. The moduli are Voigt's averages, an upper bound. Neighbours are counted within 1.32 times the cation's usual distance to its three nearest anions, and their means are over the cations. The mean bond length averages each kind of bond's median. The formation energy is from the elements' crystals and molecules, whose runs had their own cutoff and k-meshes, with no correction. The electrons' responses are plain r²SCAN's. ε∞ is from our DFT code, by perturbation theory on a 3×3×3 mesh, with the cells as VASP had relaxed them. The ions' part of κ is VASP's, with Born charges from a finite field at one k-point. The spectrum is VASP's, of independent electrons on a 3×3×3 mesh, with the empty bands raised by HSE06's shift. Tauc's line is fitted where α is 30,000 to 200,000 per cm, and no gap is given where it ends well below the cells' lowest transitions. The index is at 633 nm, from our DFT code's ε∞, with that spectrum's dispersion.", "check_against_measurements": {"summary": "Against measurements on dense films and bulk glasses of oxides and oxynitrides, this method's mean error, and its root-mean-square error in a change, were: density 1% low and 5% (45 cases); Young's modulus 18% low and 21% (29 cases); index 1% high and 3% (34 cases); dielectric constant κ 3% low and 37% (76 cases); Tauc gap 13% low and 23% (31 cases, and 1 with no value). Over amorphous materials of all sorts, they were 1% high and 2% for 50 bond lengths, and 1% high and 13% for 53 coordination numbers. No formation energy or thermal conductivity was compared. Those cases had ε∞ from VASP's finite field at one k-point, so the index and κ with our DFT code's ε∞ haven't been compared with measurements.", "properties": {"density": {"bar": "met", "least_change_taken_as_resolved": "12%"}, "Young's modulus": {"bar": "missed, with an error in a change of 21% (23% among films), against a bar of 11% and 64% for predicting no change", "least_change_taken_as_resolved": "26%"}, "refractive index": {"bar": "missed, with an error in a change of 4.1% among films, against a bar of 3.5% and 19% for predicting no change", "least_change_taken_as_resolved": "7%"}, "dielectric constant κ": {"bar": "missed, with an error in a change of 37% (45% among films), against a bar of 15% and 90% for predicting no change", "least_change_taken_as_resolved": "57%"}, "mean bond length": {"bar": "missed, with an error in a change of 2.7% among films, against a bar of 2% and 22% for predicting no change", "least_change_taken_as_resolved": "4%"}, "mean coordination number": {"bar": "missed, with an error in a change of 13% (15% among films), against a bar of 10% and 69% for predicting no change", "least_change_taken_as_resolved": "17%"}}}, "atoms_in_the_cell": {"Hf": 5, "In": 2, "O": 67, "Sn": 27}, "density_g_per_cm3": 7.11, "youngs_modulus_gpa": 157.44, "mean_coordination": 6.088, "mean_bond_length_angstrom": 2.088, "formation_energy_ev_per_atom": -2.07, "static_dielectric_constant": 14.92, "refractive_index": 2.118, "tauc_gap_ev": 2.866, "bulk_modulus_gpa": 134.3, "shear_modulus_gpa": 60.34, "electronic_dielectric_constant": 4.304, "hse06_gap_between_levels_at_gamma_ev": 2.583, "failures": [], "structure_from_the_learned_potential": {"cubic_cell_side_angstrom": 10.816, "positions_angstrom": {"Hf": [[9.717, 0.63, 7.992], [0.716, 3.905, 9.296], [8.379, 0.361, 5.151], [8.145, 2.866, 2.01], [6.013, 0.701, 7.605]], "In": [[2.893, 9.351, 7.308], [0.058, 8.855, 9.84]], "O": [[9.346, 4.206, 10.248], [6.068, 2.698, 8.342], [2.034, 2.45, 8.314], [3.493, 10.347, 9.19], [7.83, 1.803, 3.687], [8.337, 4.957, 1.999], [0.999, 2.388, 10.698], [0.158, 5.031, 7.561], [9.013, 9.935, 9.547], [10.151, 10.575, 6.21], [0.088, 10.051, 1.181], [5.193, 8.301, 3.546], [5.722, 10.766, 0.686], [9.094, 1.325, 0.838], [7.239, 7.556, 6.721], [3.466, 2.86, 1.838], [2.65, 4.762, 9.141], [5.94, 7.669, 0.811], [1.181, 1.616, 3.158], [2.54, 7.271, 2.491], [0.502, 8.506, 3.292], [8.853, 1.88, 6.417], [9.835, 10.565, 3.702], [4.607, 5.423, 3.294], [4.953, 6.64, 5.938], [5.363, 5.264, 8.27], [7.282, 5.688, 4.807], [10.231, 3.067, 2.133], [4.908, 9.641, 6.7], [7.052, 9.749, 4.421], [3.642, 2.269, 4.541], [7.548, 6.994, 9.391], [2.421, 10.213, 3.516], [7.851, 9.894, 1.604], [2.272, 6.463, 5.583], [1.845, 7.601, 8.354], [1.804, 8.27, 0.025], [4.046, 2.43, 10.067], [6.424, 1.165, 5.753], [7.842, 10.308, 7.101], [2.014, 4.681, 3.802], [8.38, 7.684, 3.183], [2.326, 0.396, 0.992], [10.411, 6.624, 5.157], [4.049, 5.797, 0.424], [7.961, 1.352, 8.977], [6.385, 9.899, 9.188], [6.935, 2.267, 0.364], [1.313, 8.664, 6.057], [5.492, 3.955, 5.609], [0.729, 5.596, 10.535], [8.104, 4.447, 7.549], [6.155, 3.332, 2.573], [0.691, 2.737, 5.661], [9.574, 4.096, 4.628], [2.085, 0.21, 6.118], [3.12, 4.041, 6.622], [4.194, 1.57, 7.34], [5.131, 0.689, 3.193], [9.78, 7.717, 0.608], [9.978, 7.962, 8.088], [0.677, 0.001, 9.046], [6.349, 4.525, 10.624], [10.661, 5.755, 2.646], [10.237, 2.596, 8.339], [4.322, 7.667, 9.365], [3.991, 9.082, 1.432]], "Sn": [[3.182, 1.199, 2.841], [3.782, 5.157, 5.064], [4.798, 9.335, 10.399], [2.357, 1.097, 9.804], [7.624, 0.241, 10.7], [7.669, 3.4, 9.352], [0.752, 10.133, 4.824], [4.169, 3.535, 8.323], [9.786, 3.628, 6.6], [2.534, 2.109, 6.279], [8.0, 8.574, 8.282], [8.904, 5.918, 3.839], [1.236, 6.627, 3.862], [4.505, 6.964, 2.124], [0.5, 3.454, 3.759], [6.056, 9.839, 2.559], [5.77, 2.397, 4.333], [5.797, 6.36, 10.015], [1.983, 9.169, 1.817], [2.553, 6.572, 9.993], [6.573, 5.479, 6.607], [5.079, 3.245, 0.84], [5.895, 8.388, 5.46], [9.788, 5.726, 0.757], [0.562, 6.958, 6.916], [0.21, 1.294, 1.363], [9.513, 8.975, 2.301]]}}, "structure_relaxed_by_dft": {"cubic_cell_side_angstrom": 10.804, "positions_angstrom": {"Hf": [[9.705, 0.624, 7.979], [0.701, 3.898, 9.293], [8.368, 0.358, 5.13], [8.134, 2.874, 1.999], [6.009, 0.694, 7.6]], "In": [[2.885, 9.35, 7.3], [0.066, 8.852, 9.827]], "O": [[9.346, 4.201, 10.235], [6.056, 2.696, 8.333], [2.014, 2.447, 8.304], [3.484, 10.333, 9.176], [7.817, 1.797, 3.674], [8.314, 4.96, 1.985], [0.989, 2.38, 10.691], [0.156, 5.019, 7.555], [9.01, 9.935, 9.533], [10.135, 10.548, 6.193], [0.098, 10.044, 1.169], [5.174, 8.293, 3.547], [5.713, 10.764, 0.68], [9.081, 1.33, 0.833], [7.222, 7.55, 6.725], [3.446, 2.859, 1.832], [2.648, 4.74, 9.151], [5.954, 7.65, 0.832], [1.182, 1.602, 3.158], [2.542, 7.259, 2.487], [0.502, 8.497, 3.289], [8.845, 1.873, 6.407], [9.83, 10.576, 3.678], [4.607, 5.404, 3.294], [4.936, 6.64, 5.934], [5.364, 5.274, 8.268], [7.273, 5.686, 4.804], [10.211, 3.056, 2.146], [4.902, 9.641, 6.698], [7.045, 9.732, 4.416], [3.636, 2.267, 4.535], [7.564, 6.993, 9.401], [2.425, 10.194, 3.514], [7.844, 9.887, 1.595], [2.259, 6.452, 5.571], [1.855, 7.58, 8.344], [1.801, 8.248, 0.029], [4.046, 2.429, 10.057], [6.423, 1.165, 5.748], [7.84, 10.3, 7.092], [2.001, 4.668, 3.791], [8.371, 7.686, 3.183], [2.342, 0.389, 0.982], [10.391, 6.615, 5.151], [4.056, 5.773, 0.436], [7.939, 1.345, 8.956], [6.381, 9.874, 9.173], [6.922, 2.268, 0.367], [1.313, 8.657, 6.047], [5.489, 3.95, 5.613], [0.724, 5.587, 10.525], [8.091, 4.448, 7.546], [6.141, 3.325, 2.569], [0.688, 2.731, 5.665], [9.559, 4.091, 4.621], [2.09, 0.209, 6.105], [3.115, 4.039, 6.619], [4.188, 1.564, 7.344], [5.127, 0.676, 3.192], [9.762, 7.727, 0.598], [9.974, 7.947, 8.077], [0.682, 10.804, 9.023], [6.359, 4.53, 10.61], [10.643, 5.761, 2.623], [10.204, 2.591, 8.339], [4.325, 7.654, 9.367], [3.989, 9.062, 1.419]], "Sn": [[3.185, 1.191, 2.835], [3.772, 5.146, 5.061], [4.789, 9.336, 10.381], [2.361, 1.103, 9.793], [7.614, 0.247, 10.687], [7.662, 3.393, 9.34], [0.756, 10.124, 4.816], [4.172, 3.541, 8.312], [9.763, 3.626, 6.593], [2.534, 2.107, 6.281], [8.005, 8.563, 8.272], [8.892, 5.916, 3.831], [1.228, 6.615, 3.847], [4.505, 6.947, 2.131], [0.497, 3.434, 3.768], [6.053, 9.819, 2.551], [5.761, 2.393, 4.332], [5.808, 6.362, 10.012], [1.988, 9.158, 1.813], [2.556, 6.556, 9.989], [6.561, 5.478, 6.6], [5.06, 3.268, 0.839], [5.88, 8.381, 5.458], [9.765, 5.739, 0.745], [0.57, 6.942, 6.902], [0.205, 1.29, 1.367], [9.506, 8.975, 2.295]]}}, "run_times": ["r²SCAN response to a field in our DFT code, 4 runs (101 atoms): 32 to 38 s each on one H100."]}